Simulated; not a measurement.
{"formula": "ErAgSn", "space_group": "P-62m", "property": "Mössbauer parameters", "of": {"nucleus": "119Sn"}, "method": {"name": "r²SCAN", "program": "our DFT code", "known_error": "In our tests its isomer shifts missed 27 measured ones by 0.12 mm/s on average, and its splittings were typically a quarter off, and too large for tin(II)."}, "notes": ["The parameters are for atoms at rest. Velocities are for the γ ray of 23.87 keV. The splitting has the sign of eQVzz, for the excited level's tabulated quadrupole moment Q of −132 mb (Stone, IAEA, INDC(NDS)-0833, 2021). A site's number counts its element's sites in the structure's order.", "The isomer shift is against CaSnO₃ or SnO₂, from the density at the nucleus by a straight line that is fitted to the measured shifts of 27 sites. How well it ranks similar crystals hasn't been tested. Any hyperfine field from the 4f moments of Er is left out.", "Spin–orbit coupling is left out, which can move the gradients at and beside Sn. In our tests it moved some heavy elements' by next to nothing, and Bi's in Bi₂Se₃ by over half.", "The remaining notes are on the crystal's structure and ground state.", "A real form can lie above another if it is made at high pressure or temperature. DFT can also misrank two forms, as r²SCAN puts rutile above anatase, and hcp Co above bcc.", "Er is calculated as trivalent, with its 4f electrons held in the core, so their moment and levels are left out. Its PAW file is pslibrary's, regenerated with an added f projector that was set by agreement with VASP.", "The ground state's values with spin–orbit coupling are our DFT code's without it, plus the changes that VASP finds in r²SCAN, since our DFT code can't add it with our PAW files that hold 4f electrons in the core."], "values": {"sites": {"Sn1": {"isomer_shift_mm_per_s": 1.7, "quadrupole_splitting_mm_per_s": -0.29, "Vzz_1e21_V_per_m2": 3.5, "asymmetry": 0, "Vzz_axis": "along c"}, "Sn2": {"isomer_shift_mm_per_s": 1.71, "quadrupole_splitting_mm_per_s": 0.77, "Vzz_1e21_V_per_m2": -9.24, "asymmetry": 0, "Vzz_axis": "along c"}}, "mean_isomer_shift_mm_per_s": 1.71}, "structure": {"cell": {"a": 7.331, "c": 4.442}, "sites": [["Er", "3f", 0.4287, 0, 0], ["Ag", "3g", 0.753, 0, 0.5], ["Sn", "1a", 0, 0, 0], ["Sn", "2d", "1/3", "2/3", 0.5]], "relaxed_in": "r²SCAN", "starting_structure": "a calculated one from the Materials Project"}, "ground_state": {"method": "r²SCAN", "program": "our DFT code", "energy_above_hull_meV_per_atom": 21, "magnetic_order_without_4f_moments": "none"}, "notes_on_the_results": {"notes": ["By Löwdin's projections, Sn1's valence shell holds 1.45 s and 3.50 p electrons, of which the p orbital along the axis of Vzz holds 1.18 electrons, and the two across it 1.16 each on average; Sn2's valence shell holds 1.35 s and 3.42 p electrons, of which the p orbital along the axis of Vzz holds 1.16 electrons, and the two across it 1.13 each on average. These counts move charge from anions to cations, so they compare only between sites with like neighbours, and to about 0.03 electron. In our tests an imbalance of under 0.2 electron followed the gradient poorly. In a few test crystals an s electron was worth about +3.6 mm/s of shift, and a p electron −0.4.", "The remaining notes are on the crystal's structure and ground state.", "The crystal lies 21 meV per atom above another structure of this formula, one from the Materials Project in space group P6_3mc."]}, "run_times": {"this_property": ["Our DFT code, r²SCAN single point with electric field gradients (9 atoms, 2,299 k-points): 27 s on 16 vCPUs (AMD EPYC).", "Our DFT code, r²SCAN single point with electric field gradients (9 atoms, 1,134 k-points): 43 s on 4 vCPUs (AMD EPYC).", "Our DFT code, r²SCAN single point (9 atoms, 539 k-points): 37 s on 4 vCPUs (AMD EPYC).", "Together these used 13 vCPU-minutes."]}}